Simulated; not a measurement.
{"formula": "DyCr2Ge2", "space_group": "I4/mmm", "property": "altermagnetism and spin splitting", "method": {"name": "r²SCAN", "program": "our DFT code", "known_error": "Its classing of a given order agreed with a second analysis for all 137 antiferromagnets in our tests, so it is as sure as the calculated order and structure."}, "notes": ["In the calculated order, spins are opposed in all of the Cr–Cr pairs at 2.85 Å and in none at 4.03 Å. The real crystal's pattern can be another.", "The class leaves out the moments of the 4f electrons that are held in the core, and so holds only while those have no order of their own.", "The remaining notes are on the crystal's structure and ground state.", "Dy is calculated as trivalent, with its 4f electrons held in the core, so their moment and levels are left out. Its PAW file is pslibrary's, regenerated with an added f projector that was set by agreement with VASP.", "r²SCAN can give a metal moments that are too large, or that the real one lacks, and can choose the wrong order.", "r²SCAN's large moments on Cr made several metals' volumes over 5% too large in our tests."], "structure": {"cell": {"a": 4.034, "c": 11.024}, "sites": [["Dy", "2a", 0, 0, 0], ["Cr", "4d", 0, 0.5, 0.25], ["Ge", "4e", 0, 0, 0.3882]], "relaxed_in": "r²SCAN", "starting_structure": "a calculated one from the Materials Project"}, "values": {"is_altermagnet_without_4f_moments": false, "largest_spin_moment_within_a_sphere_without_4f_moments_μB": 3.09}, "ground_state": {"method": "r²SCAN", "program": "our DFT code", "energy_above_hull_meV_per_atom": 0, "magnetic_order_without_4f_moments": "antiferromagnetic"}, "notes_on_the_results": {"notes": ["It isn't an altermagnet, since an inversion takes one spin's atoms to the other's, which makes the two spins' bands the same at every k-point. None of the orders that were searched is one."]}}